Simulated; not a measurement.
{"material": "amorphous Hf₈₆Zr₁₄ oxynitride with 6% N", "family": "amorphous high-κ oxides", "design": {"base": "Hf", "second": "Zr", "second_percent": 14, "third": null, "third_percent": 0, "fourth": null, "fourth_percent": 0, "nitrogen": 6}, "nominal_atomic_percent": {"Hf": 29.23, "N": 3.96, "O": 62.05, "Zr": 4.76}, "method": "One cell of this glass, which learned potentials quenched from the melt and DFT then relaxed. One cell's values scatter about the glass's. Springs kept the hot anions from pairing. So fast a quench leaves more disorder than a real glass has, and the composition may really crystallise or unmix. VASP then calculated the cells in r²SCAN+rVV10 at one k-point, without spin. A cell counts as relaxed if no force is over 0.15 eV/Å. A learned potential proposes how the ions follow a strain or a field, and directions in which it slides are pinned. That can leave one cell's modulus a fifth too high. The moduli are Voigt's averages, an upper bound. Neighbours are counted within 1.32 times the cation's usual distance to its three nearest anions, and their means are over the cations. The mean bond length averages each kind of bond's median. The formation energy is from the elements' crystals and molecules, whose runs had their own cutoff and k-meshes, with no correction. The electrons' responses are plain r²SCAN's. The spectrum is of independent electrons on a finer mesh, with the empty bands raised by HSE06's shift. Tauc's line is fitted where α is 30,000 to 200,000 per cm, and no gap is given where it ends well below the cells' lowest transitions. The index is at 633 nm, from ε∞ in a finite field, with that spectrum's dispersion.", "check_against_measurements": {"summary": "Against measurements on dense films and bulk glasses of oxides and oxynitrides, this method's mean error, and its root-mean-square error in a change, were: density 1% low and 5% (45 cases); Young's modulus 18% low and 21% (29 cases); index 1% high and 3% (34 cases); dielectric constant κ 3% low and 37% (76 cases); Tauc gap 13% low and 23% (31 cases, and 1 with no value). Over amorphous materials of all sorts, they were 1% high and 2% for 50 bond lengths, and 1% high and 13% for 53 coordination numbers. No formation energy or thermal conductivity was compared.", "properties": {"density": {"bar": "met", "least_change_taken_as_resolved": "12%"}, "Young's modulus": {"bar": "missed, with an error in a change of 21% (23% among films), against a bar of 11% and 64% for predicting no change", "least_change_taken_as_resolved": "26%"}, "refractive index": {"bar": "missed, with an error in a change of 4.1% among films, against a bar of 3.5% and 19% for predicting no change", "least_change_taken_as_resolved": "7%"}, "dielectric constant κ": {"bar": "missed, with an error in a change of 37% (45% among films), against a bar of 15% and 90% for predicting no change", "least_change_taken_as_resolved": "57%"}, "Tauc gap": {"bar": "missed, with an error in a change of 23%, against a bar of 9% and 39% for predicting no change", "least_change_taken_as_resolved": "26%"}, "mean bond length": {"bar": "missed, with an error in a change of 2.7% among films, against a bar of 2% and 22% for predicting no change", "least_change_taken_as_resolved": "4%"}, "mean coordination number": {"bar": "missed, with an error in a change of 13% (15% among films), against a bar of 10% and 69% for predicting no change", "least_change_taken_as_resolved": "17%"}}}, "atoms_in_the_cell": {"Hf": 29, "N": 4, "O": 62, "Zr": 5}, "density_g_per_cm3": 8.77, "youngs_modulus_gpa": 131.441, "mean_coordination": 6.353, "mean_bond_length_angstrom": 2.122, "formation_energy_ev_per_atom": -3.555, "bulk_modulus_gpa": 125.933, "shear_modulus_gpa": 49.561, "failures": [], "structure_from_the_learned_potential": {"cubic_cell_side_angstrom": 10.824, "positions_angstrom": {"Hf": [[4.778, 5.77, 1.459], [6.959, 4.968, 4.468], [2.743, 6.981, 3.881], [10.277, 5.432, 4.073], [3.855, 4.032, 8.794], [7.926, 0.198, 4.949], [10.21, 9.385, 6.968], [6.036, 8.518, 3.506], [2.912, 1.137, 0.288], [1.5, 6.252, 0.887], [7.191, 8.115, 6.879], [0.459, 1.689, 5.226], [7.055, 8.285, 10.437], [3.483, 8.754, 0.694], [4.928, 9.986, 8.718], [2.868, 0.826, 3.348], [6.964, 5.045, 10.022], [8.004, 0.37, 8.702], [9.07, 3.567, 6.733], [1.481, 1.109, 8.259], [8.898, 2.796, 2.466], [4.409, 6.842, 6.584], [9.53, 6.646, 8.923], [2.687, 9.64, 6.147], [10.597, 3.908, 10.124], [2.183, 6.824, 8.739], [6.017, 2.43, 7.174], [5.825, 2.835, 2.072], [0.123, 9.133, 3.377]], "N": [[0.912, 10.688, 6.628], [6.565, 6.441, 0.632], [2.584, 7.779, 7.089], [8.804, 5.039, 10.769]], "O": [[5.138, 8.695, 7.134], [1.878, 2.219, 6.627], [7.052, 3.797, 6.187], [10.147, 9.799, 1.5], [1.655, 4.129, 0.277], [7.094, 9.032, 5.128], [4.128, 10.512, 10.554], [8.386, 10.284, 6.905], [3.697, 10.782, 4.857], [1.781, 8.23, 10.488], [10.55, 3.257, 3.59], [3.364, 6.397, 0.032], [2.893, 10.236, 1.884], [4.14, 3.369, 6.967], [2.066, 4.883, 7.923], [4.233, 1.722, 1.973], [6.421, 1.072, 5.807], [10.223, 2.846, 0.971], [9.828, 7.314, 3.243], [0.198, 8.136, 8.559], [1.66, 7.795, 2.213], [9.341, 1.717, 5.721], [5.067, 8.422, 10.164], [1.4, 0.125, 10.177], [4.467, 7.744, 2.183], [5.959, 0.853, 8.589], [4.211, 6.055, 8.465], [9.019, 0.9, 3.207], [1.289, 5.766, 4.705], [0.11, 5.339, 2.042], [7.784, 10.407, 10.59], [5.374, 4.627, 3.036], [8.475, 4.848, 2.857], [1.615, 8.557, 4.631], [2.222, 2.762, 4.117], [9.578, 4.741, 8.27], [7.43, 1.869, 1.253], [7.387, 6.736, 8.902], [3.019, 2.248, 9.436], [6.974, 6.778, 3.401], [9.125, 7.563, 7.07], [6.676, 10.519, 3.188], [9.217, 7.834, 10.646], [9.752, 9.599, 4.896], [2.796, 5.379, 2.388], [3.659, 5.526, 5.25], [0.09, 2.417, 8.853], [7.118, 2.946, 3.64], [5.343, 4.039, 0.463], [8.042, 2.271, 8.063], [0.484, 5.972, 9.886], [9.955, 10.443, 8.872], [0.141, 3.808, 5.913], [5.855, 3.792, 8.811], [1.669, 1.705, 1.713], [3.251, 10.651, 7.876], [0.962, 0.28, 3.832], [7.411, 8.638, 1.682], [7.014, 9.27, 8.622], [4.34, 8.004, 4.687], [6.366, 6.445, 6.071], [8.82, 5.214, 5.386]], "Zr": [[2.21, 4.169, 5.96], [8.095, 10.635, 1.72], [0.023, 9.415, 10.378], [1.307, 3.549, 2.255], [8.464, 6.527, 1.667]]}}, "structure_relaxed_by_dft": {"cubic_cell_side_angstrom": 10.815, "positions_angstrom": {"Hf": [[4.785, 5.772, 1.464], [6.943, 4.97, 4.467], [2.751, 6.971, 3.879], [10.267, 5.408, 4.088], [3.813, 4.013, 8.799], [7.907, 0.198, 4.938], [10.204, 9.374, 6.948], [6.033, 8.521, 3.506], [2.897, 1.131, 0.292], [1.492, 6.251, 0.882], [7.182, 8.125, 6.887], [0.454, 1.669, 5.219], [7.049, 8.276, 10.44], [3.466, 8.738, 0.713], [4.917, 9.975, 8.722], [2.879, 0.841, 3.345], [6.949, 5.04, 10.0], [8.007, 0.373, 8.685], [9.045, 3.559, 6.722], [1.454, 1.068, 8.249], [8.902, 2.8, 2.459], [4.416, 6.817, 6.586], [9.517, 6.636, 8.909], [2.719, 9.62, 6.122], [10.597, 3.907, 10.101], [2.175, 6.826, 8.729], [5.991, 2.428, 7.176], [5.828, 2.836, 2.061], [0.139, 9.13, 3.375]], "N": [[0.921, 10.674, 6.585], [6.58, 6.423, 0.634], [2.588, 7.764, 7.075], [8.803, 5.045, 10.734]], "O": [[5.142, 8.675, 7.148], [1.838, 2.221, 6.643], [7.02, 3.796, 6.182], [10.154, 9.781, 1.504], [1.671, 4.138, 0.261], [7.086, 9.027, 5.125], [4.113, 10.495, 10.549], [8.369, 10.269, 6.894], [3.725, 10.769, 4.835], [1.773, 8.234, 10.468], [10.545, 3.262, 3.586], [3.369, 6.428, 0.06], [2.883, 10.239, 1.888], [4.113, 3.35, 6.963], [2.046, 4.87, 7.932], [4.239, 1.718, 1.968], [6.407, 1.071, 5.808], [10.229, 2.859, 0.965], [9.841, 7.308, 3.255], [0.202, 8.123, 8.543], [1.687, 7.803, 2.197], [9.324, 1.716, 5.713], [5.068, 8.415, 10.177], [1.392, 0.119, 10.179], [4.465, 7.733, 2.209], [5.958, 0.844, 8.578], [4.188, 6.041, 8.465], [9.021, 0.905, 3.201], [1.296, 5.753, 4.693], [0.094, 5.35, 2.029], [7.836, 10.405, 10.578], [5.368, 4.62, 3.034], [8.483, 4.846, 2.862], [1.612, 8.531, 4.635], [2.22, 2.76, 4.13], [9.58, 4.742, 8.249], [7.438, 1.884, 1.242], [7.379, 6.742, 8.888], [2.997, 2.224, 9.421], [6.958, 6.776, 3.401], [9.113, 7.562, 7.062], [6.673, 10.518, 3.184], [9.212, 7.824, 10.638], [9.742, 9.605, 4.884], [2.783, 5.366, 2.381], [3.667, 5.518, 5.243], [0.066, 2.398, 8.84], [7.125, 2.949, 3.636], [5.324, 4.041, 0.464], [8.024, 2.282, 8.056], [0.473, 5.975, 9.883], [9.977, 10.45, 8.823], [0.127, 3.813, 5.9], [5.817, 3.776, 8.811], [1.675, 1.727, 1.724], [3.236, 10.63, 7.867], [0.978, 0.271, 3.819], [7.398, 8.634, 1.688], [7.013, 9.277, 8.635], [4.326, 8.006, 4.711], [6.376, 6.443, 6.071], [8.8, 5.198, 5.384]], "Zr": [[2.201, 4.152, 5.95], [8.108, 10.624, 1.721], [0.013, 9.406, 10.358], [1.313, 3.564, 2.256], [8.486, 6.519, 1.669]]}}, "run_times": ["melt and quench on the learned potential PET-MAD-S 1.6 (with VASP's single points, to correct its pressure), 6 runs (100 atoms): 3,755 to 12,207 s each on 4 vCPUs (AMD EPYC, Intel Xeon).", "r²SCAN+rVV10 relaxation in VASP, 6 runs (100 atoms): 249 to 610 s each on 16 vCPUs (AMD EPYC, Intel Xeon).", "r²SCAN response to a field in VASP, 4 runs (100 atoms): 1,389 to 2,123 s each on 16 vCPUs (AMD EPYC, Intel Xeon).", "r²SCAN+rVV10 force constants in VASP, 4 runs (100 atoms): 535 to 750 s each on 16 vCPUs (AMD EPYC).", "r²SCAN+rVV10 elastic constants in VASP, with no result: 1,641 s on 16 vCPUs (AMD EPYC).", "HSE06 levels in VASP, 4 runs (100 atoms): 169 to 288 s each on 16 vCPUs (AMD EPYC, Intel Xeon).", "r²SCAN optical spectrum in VASP, 4 runs (100 atoms): 582 to 983 s each on 16 vCPUs (AMD EPYC).", "r²SCAN+rVV10 elastic constants in VASP, 5 runs (100 atoms): 853 to 1,271 s each on 16 vCPUs (AMD EPYC, Intel Xeon)."]}